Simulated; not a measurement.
{"title": "The resistivity that dilute Ag adds to Au", "method": "Plane-wave PAW DFT in our DFT code, at 570 eV with a Fermi–Dirac smearing of 0.1 eV. In a small cell of 64 sites, r²SCAN relaxed each defect from one or more shaken starts with no symmetry, and the lowest end was searched for lower electronic and magnetic states in each functional but LAK, which is run without spin, and only where r²SCAN finds no moment. A moment that gains under 0.01 eV is dropped. That form, and up to two within 0.2 eV of it, were then relaxed with their symmetry held in a large cell of 216 sites at the crystal's own lattice, which chose between them. The resistivity is that of a lone defect in the infinite metal, to all orders in the large cell's self-consistent potential (on 4×4×4 k-points), and is averaged over its equivalent sites and orientations. One at.% is one defect for each 100 of the crystal's atoms. PBEsol, RPBE and LAK take the same structure, scaled to their own volume of the crystal. It's the cold, dilute limit, with no phonons, clusters or Kondo effect, and with no spin–orbit coupling unless that is named.", "our tests": "In our r²SCAN tests on about ten symmetric defects in six good metals, a denser mesh or a smearing of 0.04 eV changed the resistivity by at most 2%, and a cell of half the size by at most 4% (or 5% for one very weak scatterer). On 28 impurities' places, about twice as many fresh starts of the same kinds found nothing lower by more than about 0.01 eV, but other kinds of start often did. The functionals' spread is no bound on the error. Where H, B, C, N, O, F, P, S, Cl or Ar stands for a host atom, it was also searched from farther off that site. That found a lower form or pair at about one site in five, as their records say. Other guests had that search only in a few roomy hosts. About 600 of the searched sites also had a wider search in VASP, which led to a still lower form or pair at about 4% of them, so some of the rest probably have one too.", "lab check": "This method passed its lab check on elemental metals. The main method differed from the measured residual resistivities of 67 solutes and vacancies, in 12 elemental metals, by 30% on average, where our limit for passing is 35%. The 6 vacancies were off by a factor of 1.6 on average (5 too high), and the 12 solutes in cobalt by a factor of 1.6 on average (11 too low). The worst was a magnetic solute, too low by a factor of 4.9 in r²SCAN, but within a quarter in three other functionals. The main method differed from 6 less certain values, among them Ru's only two, by a factor of 2.3 on average. We found no measurement for Rh, Ir or a compound.", "host": {"formula": "Au", "structure": "fcc", "space group": "Fm-3m (225)", "a, b and c in r²SCAN, Å": [4.124, 4.124, 4.124]}, "defects": [{"defect": "Ag on the Au site", "the added resistivity in the dilute limit, in µΩ·cm per at.%, as a mean over directions": {"r²SCAN": 0.269, "PBEsol": 0.22, "RPBE": 0.253, "LAK": 0.347}, "the methods' range, as % of their mean": 47, "that resistivity from the small cell, in r²SCAN": {"relaxed": 0.265, "with the host's atoms left on their sites": 0.265, "relaxed, with spin–orbit coupling": 0.324}, "the relaxed defect, in r²SCAN": {"nearest atoms' distances from it, Å (and those of their sites in the perfect crystal)": ["12 Au at 2.91 (2.92)"], "largest move of a host atom, Å": 0.01, "swelling of the crystal at a fixed number of sites, Å³, from the stress": -0.4, "Bader charge, e": 0.3}, "search": {"starts": 1}, "doubts": ["Some of these results are doubtful; see the notes after them."], "notes_on_the_results": {"doubts": ["Spin–orbit coupling, which these values lack, raises the small cell's by 22%."]}}], "series": ["The resistivity of Ag in place of an atom in conductors for wiring", "The resistivity of foreign atoms on the Au site of Au"], "structures, in r²SCAN": {"crystal": {"primitive vectors, Å": [[0.0, 2.0622, 2.0622], [2.0622, 0.0, 2.0622], [2.0622, 2.0622, 0.0]], "atoms, Å": ["Au 0 0 0"], "supercell, in primitive vectors": [[6, 0, 0], [0, 6, 0], [0, 0, 6]]}, "Ag on the Au site": {"place in the crystal, Å": [0.0, 0.0, 0.0], "nearest atoms, from there": ["Ag 0 0 0", "Au 2.058 2.058 0", "Au -2.058 -2.058 0", "Au 2.058 0 2.058", "Au 0 -2.058 2.058", "Au -2.058 0 -2.058", "Au 0 2.058 -2.058", "Au 0 2.058 2.058", "Au -2.058 0 2.058", "Au -2.058 2.058 0", "Au 0 -2.058 -2.058", "Au 2.058 0 -2.058", "Au 2.058 -2.058 0", "Au 0 0 4.117", "Au 0 4.117 0", "Au -4.117 0 0", "Au 4.117 0 0", "Au 0 -4.117 0", "Au 0 0 -4.117"]}}, "run_times": ["r²SCAN relaxation of the perfect crystal in our DFT code (1 atoms): 6 s on 8 vCPUs (AMD EPYC).", "r²SCAN relaxations from several starts, without symmetry, in our DFT code (64 atoms): 381 s on 16 vCPUs (AMD EPYC).", "r²SCAN search for lower electronic states in our DFT code (64 atoms): 310 s on 16 vCPUs (AMD EPYC).", "PBEsol stresses of the perfect crystal, for its volume, in our DFT code (1 atoms): 8 s on 8 vCPUs (AMD EPYC).", "PBEsol search for lower electronic states in our DFT code (64 atoms): 107 s on 16 vCPUs (AMD EPYC).", "RPBE stresses of the perfect crystal, for its volume, in our DFT code (1 atoms): 7 s on 8 vCPUs (AMD EPYC).", "RPBE search for lower electronic states in our DFT code (64 atoms): 114 s on 16 vCPUs (AMD EPYC).", "r²SCAN relaxation in our DFT code (216 atoms): 85 s on 16 vCPUs (AMD EPYC).", "r²SCAN residual resistivity in our DFT code, 3 runs (64 to 216 atoms): 29 to 354 s each on 16 vCPUs (AMD EPYC).", "PBEsol residual resistivity in our DFT code (216 atoms): 265 s on 16 vCPUs (AMD EPYC).", "RPBE residual resistivity in our DFT code, in which at least one calculation stopped for want of memory: 188 s on 16 vCPUs (AMD EPYC).", "RPBE residual resistivity in our DFT code (216 atoms): 31 s on one H200.", "LAK stresses of the perfect crystal, for its volume, in our DFT code (1 atoms): 8 s on 8 vCPUs (AMD EPYC).", "LAK residual resistivity in our DFT code (216 atoms): 380 s on 16 vCPUs (AMD EPYC).", "r²SCAN+SOC residual resistivity in our DFT code (64 atoms): 297 s on 16 vCPUs (AMD EPYC).", "r²SCAN single point on the perfect supercell in our DFT code, 2 runs (64 to 216 atoms): 9 to 58 s each on 16 vCPUs (AMD EPYC).", "PBEsol single point on the perfect supercell in our DFT code (216 atoms): 45 s on 16 vCPUs (AMD EPYC).", "RPBE single point on the perfect supercell in our DFT code (216 atoms): 45 s on 16 vCPUs (AMD EPYC).", "r²SCAN stresses of the perfect crystal, for its volume, in our DFT code (1 atoms): 6 s on 8 vCPUs (AMD EPYC)."]}